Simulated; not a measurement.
{"conductor": "CoSi (B20)", "space_group": "P2_13 (198)", "shape": "a free-standing wire along [110]", "atoms_in_the_bare_cut's_repeat": "Co23Si23", "nominal_diameter_nm_at_r²SCAN's_lattice": 1.0, "series": ["The wires of CoSi (B20) along [110]"], "about": "The ballistic conductance counts the channels that are open along the current, with the atoms at rest. It's the most that this perfect periodic structure could pass, with ideal contacts, and isn't a resistivity: a real line conducts far less once it's longer than a mean free path, and roughness can scatter its surface's states most.", "method": "Plane-wave PAW DFT in VASP, in r²SCAN, PBEsol and RPBE, at 450 eV, with the datasets Si and Co, about 11 Å of vacuum and no dipole correction. The structure is r²SCAN's, and in PBEsol and RPBE it's scaled evenly to that method's own bulk volume, without being relaxed again. The self-consistent run, which gives the work function, has a Gaussian smearing of 0.06 eV, and k-points that span 60 Å or more. In its fixed potential we took the bands and their slopes at 39 k-points in r²SCAN, on a mesh that is 3 times as fine near the Fermi level. Our own script then continued each level linearly across its cell of that mesh, found the chemical potential at 300 K, and averaged the number of open channels over the electrons' energies. The bulk's values are calculated likewise, along the same direction. The nominal diameter and cross-section are those of a cylinder that holds the conductor's atoms at the bulk's mean volume for an atom. The excess energy is at 0 K, over as much of the bulk crystal as its atoms make. 1 fΩ m² is 10⁻¹⁵ Ω m², and one quantum is 77.5 µS.", "structure_found_by": "Of the round cuts of about this diameter through the crystal, we took the one that breaks the fewest bonds for its girth and keeps near the formula, by a count of bonds and not by DFT. It keeps r²SCAN's bulk lattice along its axis, in the shortest repeat. PBEsol relaxed all its atoms, both as cut and from a shaken start with no symmetry. The shaken one ended no lower, to within 12 meV, so r²SCAN then relaxed the other. Longer repeats and other packings weren't searched, so it needn't be the lowest form, and a real wire might reconstruct or break up. r²SCAN's relaxation has 0.1 eV of smearing, and k-points that span 40 Å or more. With those it also tried a start with parallel moments and one with mixed signs. The cell is 1.522 eV lower with moments, so it was relaxed again with them, and the other methods start from those. Each method's final run also started from larger moments, whose state is taken, with no further relaxation, if it's over 3 meV lower. Another magnetic order may be lower still.", "tests": "Our sums gave free electrons' exact conductance within 1% in one, two and three dimensions, but they can miscount at a node or a small gap, usually upwards, unless the mesh there is very fine. Several metals' bulk conductances are within about 1% of those that a second code, our DFT code, gave by another method, and CoSi's and CuAl2's within 3%. A finer mesh moved most tested bulks' by at most about 1%. In six wires, of Cu, Ru, Mo, NiAl, CoSi and NbAs, a cutoff of 600 eV, 5 Å more vacuum or denser k-points in the self-consistent run moved r²SCAN's conductance by at most 1.3%, its excess energy by 0.2% and its work function by 0.09 eV (2%). Two other settings matter more. ", "lab_check": "The conductance hasn't been checked against measurements. The work functions missed our check, on 24 clean faces of ten elements, in films of 1.5 nm or more, against Derry, Kern and Worth's recommended values (as arXiv:1902.07811 quotes them). On average r²SCAN's were 0.28 eV (5.9%) off, PBEsol's 0.20 eV (4.2%) and RPBE's 0.41 eV (8.7%), mostly too low, where our mark was 5%. Their changes between faces were 38 to 43% off, against a mark of 35%, though about 89% had the right sign.", "doubts": ["Some of these results are doubtful; see the notes after them."], "results": {"r²SCAN": {"ballistic_conductance_along": {"[110]": {"in_quanta_of_2e2_over_h": 1.43, "per_area_of_the_cross_section_per_fOhm_m2": 0.142, "the_bulk's_per_fOhm_m2": 0.0659, "over_the_bulk's": 2.16, "quanta_with_the_chemical_potential_shifted_by_eV": {"-0.2": 1.54, "-0.1": 1.97, "+0.1": 0.761, "+0.2": 1.06}, "percent_in_the_up_spin": 46, "conductivity_over_the_bulk's_if_all_states_had_one_lifetime": 1.42}}, "density_of_states_at_the_chemical_potential_per_eV_and_atom_of_the_conductor": 0.34, "the_bulk's_density_of_states": 0.141, "work_function_eV": 4.57, "excess_energy_eV_per_atom": 0.624, "excess_energy_per_nominal_surface_J_m2": 2.37, "moments_in_the_atoms'_spheres_muB": {"least": -0.07, "most": 1.44, "sum": 14.97}}, "PBEsol": {"lengths_scaled_by": 1.0007, "ballistic_conductance_along": {"[110]": {"in_quanta_of_2e2_over_h": 1.87, "per_area_of_the_cross_section_per_fOhm_m2": 0.185, "the_bulk's_per_fOhm_m2": 0.0761, "over_the_bulk's": 2.43, "quanta_with_the_chemical_potential_shifted_by_eV": {"-0.2": 2.05, "-0.1": 1.94, "+0.1": 2.36, "+0.2": 2.44}, "percent_in_the_up_spin": 48, "conductivity_over_the_bulk's_if_all_states_had_one_lifetime": 1.08}}, "density_of_states_at_the_chemical_potential_per_eV_and_atom_of_the_conductor": 0.74, "the_bulk's_density_of_states": 0.159, "work_function_eV": 4.67, "excess_energy_eV_per_atom": 0.708, "excess_energy_per_nominal_surface_J_m2": 2.68, "moments_in_the_atoms'_spheres_muB": {"least": -0.21, "most": 1.18, "sum": 4.19}, "another_state_of_the_spins": {"from": "larger starting moments", "the_cell's_energy_over_the_state_above_eV": 0.002, "moments_muB": {"least": -0.11, "most": 1.18, "sum": 4.25}}}, "RPBE": {"lengths_scaled_by": 1.0161, "ballistic_conductance_along": {"[110]": {"in_quanta_of_2e2_over_h": 2.21, "per_area_of_the_cross_section_per_fOhm_m2": 0.212, "the_bulk's_per_fOhm_m2": 0.0755, "over_the_bulk's": 2.81, "quanta_with_the_chemical_potential_shifted_by_eV": {"-0.2": 1.74, "-0.1": 1.45, "+0.1": 2.48, "+0.2": 2.16}, "percent_in_the_up_spin": 58, "conductivity_over_the_bulk's_if_all_states_had_one_lifetime": 1.66}}, "density_of_states_at_the_chemical_potential_per_eV_and_atom_of_the_conductor": 0.65, "the_bulk's_density_of_states": 0.172, "work_function_eV": 4.45, "excess_energy_eV_per_atom": 0.558, "excess_energy_per_nominal_surface_J_m2": 2.05, "moments_in_the_atoms'_spheres_muB": {"least": -0.5, "most": 1.3, "sum": 7.88}}, "PBEsol+SOC": {"no_result": "It's magnetic in PBEsol, and we added spin–orbit coupling only where there are no moments."}}, "agreement_on_the_conductance_per_area": {"[110]": {"range_across_methods_as_percent_of_their_mean": 39, "it_is": "above the bulk's in every method"}}, "inside_the_wire": {"about": "In r²SCAN. The shares of the conductance along [110] weigh each state by its projections on the atoms' spheres, which favour d orbitals.", "a_bond_joins_atoms_of_the_ideal_cut_within_A": 2.75, "percent_of_the_bulk's_bonds_lost": 24, "mean_change_in_a_bond's_length_percent": -0.8, "widest_distance_across_between_nuclei_A": 9.6, "percent_of_atoms_that_lost_a_bond": 70, "percent_of_the_conductance_on_those": 81}, "structure_in_r²SCAN": {"repeat_A": [[6.199, 0.0, 0.0]], "currents'_directions": {"[110]": [1.0, 0.0, 0.0]}, "atoms_A": [["Si", 1.566, 4.685, 8.338], ["Co", 4.662, 5.904, 9.744], ["Si", 5.241, 5.271, 7.574], ["Co", 0.903, 5.249, 10.605], ["Co", 3.769, 3.724, 8.492], ["Co", 0.694, 6.785, 8.453], ["Si", 5.591, 3.719, 9.811], ["Si", 2.538, 6.813, 9.785], ["Si", 3.085, 4.317, 10.6], ["Co", 3.109, 6.1, 7.565], ["Co", 1.548, 2.915, 9.656], ["Si", 0.037, 7.334, 10.564], ["Si", 4.664, 7.708, 8.405], ["Co", -0.034, 3.154, 7.628], ["Co", 0.927, 5.35, 6.251], ["Si", 5.293, 5.241, 12.224], ["Co", 3.162, 6.164, 11.911], ["Si", 3.095, 4.339, 5.966], ["Si", 2.102, 8.473, 7.48], ["Si", 2.093, 1.994, 7.529], ["Co", 4.008, 8.338, 10.644], ["Co", 3.923, 2.153, 10.602], ["Si", 0.001, 7.454, 6.125], ["Co", -0.008, 3.152, 11.85], ["Si", 1.59, 4.622, 12.768], ["Si", 4.621, 1.51, 8.445], ["Co", 1.625, 8.944, 9.695], ["Co", 4.676, 5.895, 5.431], ["Si", 5.572, 3.77, 5.448], ["Si", 2.576, 6.795, 5.406], ["Co", 3.728, 3.647, 12.685], ["Co", 0.728, 6.733, 12.714], ["Co", 4.016, 8.266, 6.346], ["Co", 4.006, 2.296, 6.399], ["Si", 2.133, 8.336, 11.933], ["Si", 2.042, 2.227, 11.949], ["Co", -0.035, 9.124, 7.609], ["Si", -0.073, 1.275, 10.635], ["Si", 4.813, 7.608, 12.721], ["Co", 1.452, 2.82, 5.504], ["Co", 0.563, 0.754, 8.57], ["Co", 3.766, 9.719, 8.546], ["Si", 2.432, 0.687, 9.779], ["Si", 5.674, 9.835, 9.763], ["Co", 0.035, 9.089, 11.79], ["Si", -0.13, 1.21, 6.352]], "their_moments_muB": [-0.02, 0.5, -0.02, 0.47, 0.73, 0.51, -0.02, -0.01, -0.03, 0.49, 0.6, -0.02, -0.03, 0.54, 0.51, -0.01, 0.13, -0.01, -0.04, -0.03, 0.82, 0.59, -0.03, 0.34, -0.04, -0.03, 0.94, 0.77, -0.06, -0.02, 1.34, 0.45, 0.84, 0.52, -0.05, -0.02, 0.66, -0.02, -0.07, 1.28, 0.73, 1.44, 0.0, -0.05, 0.5, 0.02]}, "notes_on_the_results": {"doubts": ["It has moments in r²SCAN, unlike the bulk in these runs. r²SCAN tends to overestimate a metal's moments, so they may be too large or spurious.", "In PBEsol two starts ended in different states of the spins. ", "In RPBE a start from larger moments didn't settle or gave no result."]}, "run_times": ["r²SCAN relaxation of a bulk crystal, in VASP, 2 runs (8 atoms): 38 to 70 s each on 16 vCPUs (AMD EPYC).", "r²SCAN bands of a bulk crystal, in VASP (8 atoms): 986 s on 32 vCPUs (Intel Xeon).", "PBEsol relaxation of a bulk crystal, in VASP, 2 runs (8 atoms): 15 to 37 s each on 16 vCPUs (AMD EPYC).", "PBEsol bands of a bulk crystal, in VASP (8 atoms): 560 s on 32 vCPUs (AMD EPYC).", "RPBE relaxation of a bulk crystal, in VASP, 2 runs (8 atoms): 25 to 71 s each on 16 vCPUs (AMD EPYC).", "RPBE bands of a bulk crystal, in VASP (8 atoms): 476 s on 32 vCPUs (Intel Xeon).", "PBEsol bands with spin–orbit coupling of a bulk crystal, in VASP (8 atoms): 2,521 s on 32 vCPUs (AMD EPYC).", "PBEsol relaxation of a wire, in VASP, 2 runs (46 atoms): 1,247 to 1,696 s each on 32 vCPUs (AMD EPYC).", "r²SCAN relaxation of a wire, in VASP, 2 runs (46 atoms): 1,018 to 3,356 s each on 32 vCPUs (AMD EPYC, Intel Xeon).", "r²SCAN single point of a wire, in VASP, 3 runs (46 atoms): 1,016 to 1,649 s each on 32 vCPUs (AMD EPYC, Intel Xeon).", "r²SCAN relaxation of a wire, in VASP, which ended unfinished, 2 runs (46 atoms): 4,146 to 5,755 s each on 32 vCPUs (AMD EPYC, Intel Xeon).", "r²SCAN bands of a wire, in VASP (46 atoms): 9,659 s on 32 vCPUs (AMD EPYC).", "r²SCAN single point of a bulk crystal, in VASP (8 atoms): 284 s on 16 vCPUs (Intel Xeon).", "PBEsol bands of a wire, in VASP (46 atoms): 7,056 s on 32 vCPUs (Intel Xeon).", "PBEsol single point of a wire, in VASP (46 atoms): 1,327 s on 32 vCPUs (AMD EPYC).", "PBEsol single point of a bulk crystal, in VASP (8 atoms): 122 s on 16 vCPUs (Intel Xeon).", "RPBE bands of a wire, in VASP (46 atoms): 8,109 s on 32 vCPUs (AMD EPYC).", "RPBE single point of a wire, in VASP (46 atoms): 7,549 s on 32 vCPUs (AMD EPYC).", "RPBE single point of a bulk crystal, in VASP (8 atoms): 232 s on 16 vCPUs (AMD EPYC)."]}